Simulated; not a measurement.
{"formula": "Cr3NiB3", "space_group": "Cmcm", "property": "relaxed structure and formation energy", "method": {"name": "r²SCAN", "program": "dft", "known_error": "On magnetic metals in our tests, it missed measured formation enthalpies by 0.08 eV per atom and volumes by 2% on average. Its competing phases and elements may have used any of our builds. Put on one zero, their energies agreed within 0.13 meV per atom in nine of ten, but about one magnetic run in fifty ended in another state."}, "notes": ["A learned potential took the relaxation's first steps, and DFT finished it. No distortion of lower symmetry was looked for, except any that an order of spins or orbitals brings, so the crystal may be unstable against one.", "The hull is built from a list of measured and predicted phases of these elements, in the same method. Most of those were relaxed by a learned potential and then loosely by DFT, which in a few left the potential's cell as it was.", "In our tests the cohesive energies of 22 transition metals missed by 0.4 eV per atom on average, and a compound carries its elements' errors in proportion.", "The states at the Fermi level are averaged over about 0.1 eV.", "A label such as Cr1 counts that element's sites, in the structure's order.", "Our list of phases has no other structure of this formula, so none was compared.", "r²SCAN puts the magnetic metals Cr, Fe and Co too low in energy beside many of their compounds, so one that has been made can seem unstable, most of all where that element is among its competing phases. In our tests, the formation energies of CoSb, Co₂P, Zr₂Co, HfCo₂, FeGe, FeSi and Cr₃Si lay about 0.1 to 0.2 eV per atom above measured ones, but those of Pt's alloys with Cr or Fe (CrPt₃, FePt, FePt₃ and Fe₃Pt) lay about as far below.", "r²SCAN can give a metal moments that are too large, or that the real one lacks, and can choose the wrong order."], "structure": {"cell": {"a": 3.001, "b": 7.955, "c": 10.272}, "sites": [["Cr", "4c", 0, 0.0044, 0.25], ["Cr", "8f", 0, 0.2906, 0.1109], ["Ni", "4a", 0, 0, 0], ["B", "4c", 0, 0.7156, 0.25], ["B", "8f", 0, 0.4083, 0.6079]], "relaxed_in": "r²SCAN", "before_relaxation": {"source": "a guess, made by putting other elements into another crystal's structure, and relaxing or resizing it with learned potentials", "space_group": "Cmcm", "cell": {"a": 2.998, "b": 7.869, "c": 10.151}, "sites": [["Cr", "4c", 0, 0.005, 0.25], ["Cr", "8f", 0, 0.2899, 0.1103], ["Ni", "4a", 0, 0, 0], ["B", "4c", 0, 0.7187, 0.25], ["B", "8f", 0, 0.407, 0.6069]]}}, "values": {"formation_energy_eV_per_atom": -0.338, "energy_above_hull_meV_per_atom": 34, "cohesive_energy_eV_per_atom": 5.15, "band_gap_eV": 0.0, "states_at_fermi_level_per_eV_per_atom": 0.44, "unenhanced_sommerfeld_coefficient_mJ_per_K2_per_mol_of_atoms": 1.03, "density_g_per_cm3": 6.69, "volume_Å3_per_atom": 8.76, "magnetic_order": "antiferromagnetic", "kind_of_order_is_decided_in_this_method": true, "net_moment_μB_per_formula_unit": 0.0, "dimensions_of_bonding": 3, "is_polar": false, "nearest_neighbours_Å": {"B–B": 1.76, "Ni–B": 2.0, "Cr–B": 2.16}, "neighbours": {"Cr1": "7 B (4 at 2.21, 2 at 2.25 and 1 at 2.30 Å), 2 Ni at 2.57 Å and 8 Cr (4 at 2.68, 2 at 2.69 and 2 at 3.00 Å)", "Cr2": "6 B at 2.16 to 2.43 Å, 3 Ni (2 at 2.51 and 1 at 2.58 Å) and 8 Cr at 2.68 to 3.00 Å", "Ni": "4 B at 2.00 Å and 8 Cr (4 at 2.51, 2 at 2.57 and 2 at 2.58 Å)", "B1": "2 B at 1.76 Å (112° apart) and 7 Cr (4 at 2.16, 2 at 2.25 and 1 at 2.30 Å)", "B2": "1 B at 1.76 Å, 2 Ni at 2.00 Å and 6 Cr at 2.18 to 2.43 Å"}, "shortest_distances_of_other_pairs_Å": {"Ni–Ni": 3.0}, "lowest_mixture_of_other_formulas": [{"formula": "CrB", "space_group": "I4_1/amd", "share_of_atoms": 0.771, "formation_energy_eV_per_atom": -0.424, "structure_is_from": "the Materials Project"}, {"formula": "Cr3Ni20B6", "space_group": "Fm-3m", "share_of_atoms": 0.207, "formation_energy_eV_per_atom": -0.217, "structure_is_by_analogy": true}, {"formula": "Cr", "share_of_atoms": 0.021}], "energy_above_that_mixture_meV_per_atom": 34}, "notes_on_the_results": {"notes": ["The formation energy is relative to antiferromagnetic bcc Cr, ferromagnetic fcc Ni and α-rhombohedral B.", "The relaxed crystal is itself among the listed phases, one built by analogy with a form of W₃NiB₃."]}, "run_times": {"relaxation_and_ground_state": ["The learned potential PET-OMat, first guess at the structure, which DFT may not use (14 atoms): 8 s on 4 vCPUs (Intel Xeon).", "r²SCAN single point, 4 runs (14 atoms): from 12 s (450 k-points, light settings) to 26 s (96 k-points, spin-polarised) on 4 vCPUs (AMD EPYC), summing to 76 s.", "r²SCAN single point, 30 runs: from 10 s (14 atoms, 864 k-points) to 57 s (28 atoms, 240 k-points, spin-polarised, light settings) on 16 vCPUs, summing to 13 min.", "r²SCAN relaxation, 6 runs (14 atoms): from 12 s (300 k-points, 7 steps) to 41 s (288 k-points, spin-polarised, 13 steps) on 16 vCPUs (AMD EPYC), summing to 2.9 min.", "r²SCAN single point, 3 runs (spin-polarised, light settings): from 2.5 min (14 atoms, 384 k-points) to 5.6 min (28 atoms, 192 k-points) on 16 vCPUs (AMD EPYC), summing to 11 min.", "r²SCAN single point with band energies (14 atoms, 768 k-points, bands at 325 k-points, spin-polarised): 48 s on 16 vCPUs (AMD EPYC).", "Together these used 7.6 vCPU-hours."]}}